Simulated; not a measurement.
{"formula": "Mg8PdZn3", "space_group": "P2", "property": "electric field gradients and quadrupole couplings", "method": {"name": "r²SCAN", "program": "dft", "known_error": "In our tests on 74 crystals, 83 quadrupole couplings of various elements lay typically 10% from the measured ones, and within 25% four times in five, though small ones can be far off."}, "caution": "Some of these results are doubtful; see the notes after them.", "values": {"sites": null}, "structure": {"cell": {"a": 5.356, "b": 27.717, "c": 5.361, "beta": 119.97}, "sites": [["Mg", "1a", 0, 0, 0], ["Mg", "1a", 0, 0.1103, 0], ["Mg", "1a", 0, 0.4985, 0], ["Mg", "1a", 0, 0.6094, 0], ["Mg", "1b", 0, 0.333, 0.5], ["Mg", "1b", 0, 0.4447, 0.5], ["Mg", "1b", 0, 0.8311, 0.5], ["Mg", "1b", 0, 0.9424, 0.5], ["Mg", "1c", 0.5, 0.1676, 0], ["Mg", "1c", 0.5, 0.2789, 0], ["Mg", "1c", 0.5, 0.6659, 0], ["Mg", "1c", 0.5, 0.7768, 0], ["Mg", "2e", 0.1597, 0.722, 0.326], ["Mg", "2e", 0.1606, 0.2239, 0.3261], ["Mg", "2e", 0.3267, 0.3886, 0.1537], ["Mg", "2e", 0.327, 0.8864, 0.1611], ["Mg", "2e", 0.3329, 0.0551, 0.6675], ["Mg", "2e", 0.3341, 0.5533, 0.6743], ["Pd", "1a", 0, 0.3063, 0], ["Pd", "1a", 0, 0.8044, 0], ["Pd", "1c", 0.5, 0.4706, 0], ["Zn", "1b", 0, 0.1396, 0.5], ["Zn", "1b", 0, 0.6376, 0.5], ["Zn", "1c", 0.5, 0.9706, 0], ["Zn", "1d", 0.5, 0.1397, 0.5], ["Zn", "1d", 0.5, 0.3067, 0.5], ["Zn", "1d", 0.5, 0.4707, 0.5], ["Zn", "1d", 0.5, 0.6377, 0.5], ["Zn", "1d", 0.5, 0.804, 0.5], ["Zn", "1d", 0.5, 0.9705, 0.5]], "relaxed_in": "r²SCAN", "starting_structure": "a guess, made by putting other elements into another crystal's structure, and relaxing or resizing it with learned potentials"}, "ground_state": {"method": "r²SCAN", "program": "dft", "energy_above_hull_meV_per_atom": 0, "magnetic_order": "none"}, "notes_on_the_results": {"notes": ["The gradients are for atoms at rest. Vzz is the tensor's principal value of largest size, in 10²¹ V/m², and η its asymmetry. C_Q is the size of eQVzz/h, for ⁶⁷Zn, which has spin 5/2 and Q = +122 mb (Stone, IAEA, INDC(NDS)-0833, 2021). A site's number counts its element's sites in the structure's order. None is given as a value, since a gradient at Zn didn't settle.", "The gradient at Zn1 didn't settle, since its Vzz of about −0.81 changes by 0.27 on a coarser mesh of k-points.", "At Zn2, Vzz = −0.76 along a (towards a neighbouring Zn) and η = 0.50, so ⁶⁷Zn has C_Q = 2.25 MHz and its highest NQR line at 0.645 MHz. A coarser mesh of k-points changes it by 8%.", "The gradient at Zn3 didn't settle, since its Vzz of about −0.60 changes by 0.24 on a coarser mesh of k-points.", "The gradient at Zn4 didn't settle, since its Vzz of about +0.50 changes by 0.18 on a coarser mesh of k-points.", "At Zn5, Vzz = −5.45 towards a neighbouring Pd and η = 0.31, so ⁶⁷Zn has C_Q = 16.1 MHz and its highest NQR line at 4.74 MHz.", "At Zn6, Vzz = −5.42 along c (towards a neighbouring Pd) and η = 0.35, so ⁶⁷Zn has C_Q = 16.0 MHz and its highest NQR line at 4.69 MHz.", "At Zn7, Vzz = +0.71 along b and η = 0.47, so ⁶⁷Zn has C_Q = 2.09 MHz and its highest NQR line at 0.604 MHz. A coarser mesh of k-points changes it by 13%.", "At Zn8, Vzz = −5.44 towards a neighbouring Pd and η = 0.26, so ⁶⁷Zn has C_Q = 16.0 MHz and its highest NQR line at 4.75 MHz. A coarser mesh of k-points changes it by 7%.", "The gradient at Zn9 didn't settle, since its Vzz of about −0.31 changes by 0.29 on a coarser mesh of k-points.", "Vzz at other sites: Mg1 +0.76, Mg2 +0.77, Mg3 −1.37, Mg4 +0.86, Mg5 −1.52, Mg6 −1.54, Mg7 −1.48, Mg8 +1.02, Mg9 +1.02, Mg10 −1.42, Mg11 +0.90, Mg12 −1.41, Mg13 −1.51, Mg14 −1.49, Mg15 −2.05, Mg16 −1.52, Mg17 −1.01 (with η = 0.97, so of unsure sign), Mg18 −1.50, Pd1 −4.12, Pd2 −4.48, Pd3 −3.86.", "At another element's site that isn't called unsure, a coarser mesh of k-points may change the gradient by up to a quarter, or by 0.04 × 10²¹ V/m² where it is small."]}, "run_times": {"this_property": ["r²SCAN single point with electric field gradients, 2 runs (36 atoms): 2.4 min (96 k-points) and 2.5 min (144 k-points) on 16 vCPUs (Intel Xeon)."]}}